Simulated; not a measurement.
{"formula": "Al5C3N", "space_group": "P6_3/mmc", "property": "thermal expansion", "method": {"name": "the quasi-harmonic approximation to first order (Grüneisen's relation), by finite displacements in r²SCAN", "program": "The DFT code for the forces and stresses, with our own scripts for the phonons and their sums", "known_error": "In our test of r²SCAN on 31 insulators without moments, mostly simple and all bonded in three dimensions, the mean coefficient near 300 K was typically 9% from the measured one, and nine in ten were within 20%, while the seven whose axes were compared, all uniaxial, were typically 1 × 10⁻⁶/K off along an axis and 4 at worst, which a crystal that expands more may exceed."}, "notes": ["The phonons are frozen waves at 2 special wavevectors, in supercells of up to 72 atoms, with the crystal pulled and pushed by up to 0.8%.", "The modes and the stiffness are kept as at 0 K, so above 300 K a real crystal's coefficient usually rises further than these do.", "The full quasi-harmonic approximation, which lets the crystal soften as it swells, tends to overshoot in insulators. Here the full approximation takes each frequency as a straight line in the strain. In our test on seven cubic crystals, a fifth to a third of its rise over the first-order value came from that simplification.", "The listed modes are at the volume of 0 K, and their Grüneisen parameters are for pressure from all sides. A single mode's is less sure than a group's, above all at a low frequency.", "Left out are defects, melting and other changes of phase, and any anharmonicity beyond the modes' shift with strain.", "A mean coefficient is over the directions, and at one temperature unless a range is named. The bulk moduli are Reuss's bound. Those at 0 and 300 K are the static lattice's at those temperatures' volumes, so they have only the softening that comes from swelling. The modes are grouped by frequency, and their Grüneisen parameters are weighted by heat capacity. Those, the thermal pressures and any compliances are at the volume of 0 K with zero-point motion, and the mean coefficient is the thermal pressure over three times the modulus there.", "Wavevectors q are in the reciprocal axes of the conventional cell.", "The remaining notes are on the crystal's structure and ground state.", "A measured crystal that otherwise matches it is reported with a distortion to a lower symmetry, which the calculated one lacks.", "The gap in r²SCAN is typically 20 to 30% too narrow, by our tests."], "caution": "Some of these results are doubtful; see the notes after them.", "values": {"mean_linear_expansion_at_300_K_1e-6_per_K": 6.5, "expansion_by_axis_at_300_K_1e-6_per_K": {"a": 2.7, "b": 2.7, "c": 14.0}, "thermal_pressure_by_axis_at_300_K_MPa_per_K": {"a": 2.4, "b": 2.4, "c": 5.1}, "compliances_at_0_K_per_TPa": {"S11 + S12": 2.34, "S13": -0.55, "S33": 3.27}, "mean_linear_expansion_by_temperature_1e-6_per_K": {"100 K": 2.0, "200 K": 4.7, "300 K": 6.5, "400 K": 7.6, "500 K": 8.2, "700 K": 8.8, "1000 K": 9.2, "1300 K": null}, "mean_linear_expansion_from_300_to_1000_K_1e-6_per_K": 8.5, "fully_quasi_harmonic_expansion_at_300_K_1e-6_per_K": 6.9, "mean_gruneisen_parameter_at_300_K": 1.4, "mean_frequency_by_third_of_the_modes_cm-1": {"lowest": 246, "middle": 456, "highest": 727}, "gruneisen_parameter_by_third_of_the_modes": {"lowest": 1.6, "middle": 1.2, "highest": 1.4}, "part_of_mean_expansion_by_third_of_the_modes_1e-6_per_K": {"lowest": 3.3, "middle": 1.9, "highest": 1.3}, "thermal_pressure_at_300_K_MPa_per_K": 3.4, "zero_point_swelling_percent_of_volume": 0.94, "volume_at_300_K_Å3_per_atom": 11.22, "density_at_300_K_g_per_cm3": 3.04, "static_bulk_modulus_GPa": 180, "bulk_modulus_at_0_K_GPa": 175, "bulk_modulus_at_300_K_GPa": 173, "heat_capacity_at_constant_pressure_at_300_K_J_per_K_mol_atoms": 16.5, "specific_heat_at_300_K_J_per_g_K": 0.802, "calculated_wavevectors": [{"at": "q = (1/4, 0, 0)", "percent_of_zone": 50.0, "modes_as_cm-1_and_gruneisen_parameter": [[132, 3.2], [138, 0.6], [142, 3.5], [165, -0.1], [177, 1.36], [181, 1.41], [194, 0.87], [215, 1.69], [219, 0.58], [233, 2.14], [247, 0.85], [259, 1.7], [279, 0.4], [280, 1.64], [283, 1.32], [297, 0.98], [297, 1.04], [328, 1.17], [339, 0.97], [343, 0.67], [343, 0.68], [359, 1.0], [377, 0.99], [379, 1.16], [398, 1.02], [401, 1.12], [405, 0.99], [446, 1.08], [446, 2.38], [446, 2.38], [456, 0.94], [486, 0.96], [523, 1.33], [535, 1.19], [547, 1.91], [577, 1.63], [580, 1.73], [630, 1.61], [630, 1.61], [630, 1.49], [634, 1.46], [666, 1.37], [747, 1.29], [749, 1.38], [749, 1.38], [750, 1.38], [750, 1.38], [769, 1.24], [782, 1.26], [802, 1.22], [829, 1.13], [840, 1.12], [858, 1.1], [863, 1.1]]}, {"at": "q = (1/4, 1/4, 0)", "percent_of_zone": 50.0, "modes_as_cm-1_and_gruneisen_parameter": [[130, 6.5], [141, 6.4], [211, 1.8], [215, 1.56], [217, 1.72], [230, 1.44], [232, 1.01], [261, 1.26], [268, 0.85], [277, 0.63], [286, 0.97], [299, 0.91], [312, 0.98], [318, 0.79], [351, 1.07], [352, 1.53], [359, 0.76], [365, 0.55], [381, 1.08], [381, 1.14], [387, 0.92], [415, 0.98], [424, 0.75], [426, 0.75], [455, 1.18], [457, 1.18], [466, 1.23], [471, 1.07], [506, 1.1], [508, 1.32], [526, 1.74], [532, 1.02], [542, 1.14], [545, 1.45], [573, 1.73], [576, 1.7], [579, 1.67], [603, 1.4], [607, 1.53], [630, 1.35], [643, 1.5], [644, 1.5], [720, 1.37], [731, 1.34], [742, 1.3], [750, 1.3], [754, 1.28], [756, 1.28], [766, 1.29], [767, 1.29], [803, 1.22], [804, 1.22], [810, 1.19], [810, 1.19]]}]}, "measured": ["Measured on Al5C3N (P63mc): density 3.039 g/cm³ (X-ray density, X-ray diffraction).", "Measured on Al5C3N (P63mc): volume 11.22 Å³/atom (diffraction)."], "structure": {"cell": {"a": 3.328, "c": 20.806}, "sites": [["Al", "2c", "1/3", "2/3", 0.25], ["Al", "4e", 0, 0, 0.1541], ["Al", "4f", "1/3", "2/3", 0.0479], ["C", "2a", 0, 0, 0], ["C", "4f", "1/3", "2/3", 0.14], ["N", "2b", 0, 0, 0.25]], "relaxed_in": "r²SCAN", "starting_structure": "a measured one from the Crystallography Open Database"}, "ground_state": {"method": "r²SCAN", "program": "dft", "energy_above_hull_meV_per_atom": 47, "magnetic_order": "none"}, "notes_on_the_results": {"notes": ["As a check, a set that samples the zone more coarsely (2 special wavevectors, in supercells of up to 36 atoms) gives a mean coefficient of 6.2 × 10⁻⁶/K and a mean Grüneisen parameter of 1.34, both at 300 K. Along an axis the two sets' coefficients differ by up to 0.7 × 10⁻⁶/K. Both sets were chosen by the learned potentials PET-OMAD and PET-MAD, which give 6.7 and 6.3 × 10⁻⁶/K for the mean coefficient at 300 K, on structures that the potentials relaxed and DFT didn't.", "By 1300 K its length along an axis has changed by over 1.7%, beyond which this first-order theory isn't trusted. At face value, and if the crystal stays solid, its mean coefficient is 9.4 × 10⁻⁶/K at 1300 K, which isn't counted as a result.", "In the coarser set of wavevectors, the Grüneisen parameters of the groups of modes differ by up to 0.22, and their mean frequencies by up to 8%.", "Modes with a negative Grüneisen parameter cancel under 1% of what the rest adds to the mean coefficient. In the coarser set that share is 0%.", "In DFT the crystal has no imaginary mode at the wavevectors that were calculated for these numbers, near the volume that zero-point motion gives it. It is stable throughout the zone in the learned potentials PET-OMAD, PET-MAD and PET-OMat, on structures that the potentials relaxed and DFT didn't.", "A separate calculation of its harmonic spectrum, by frozen waves, found no imaginary mode at its own wavevectors.", "The remaining notes are on the crystal's structure and ground state.", "The crystal's relaxation began in space group P6_3mc with 18 atoms in the primitive cell, and ended within 0.03 Å of the higher symmetry of space group P6_3/mmc."]}, "run_times": {"this_property": ["The learned potential PET-OMAD, relaxation, and quasi-harmonic phonons in supercells (18-atom unit cell): 1.8 min on 4 vCPUs (Intel Xeon).", "The learned potential PET-MAD, relaxation, and quasi-harmonic phonons in supercells (18-atom unit cell): 3.0 min on 4 vCPUs (Intel Xeon).", "The learned potential PET-OMat, relaxation, and quasi-harmonic phonons in supercells (18-atom unit cell): 2.8 min on 4 vCPUs (AMD EPYC).", "r²SCAN single point, 16 runs (18 atoms, 200 k-points): 8 to 13 s each on 4 vCPUs (AMD EPYC), summing to 2.6 min.", "r²SCAN single point, 124 runs: from 9 s (36 atoms, 70 k-points) to 57 s (72 atoms, 32 k-points) on 16 vCPUs, summing to 39 min.", "Together these used 11 vCPU-hours."]}}